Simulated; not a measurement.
{"step": "Ru(CH2CHCHCH2)(PhEt)* → Ru(CH2CHCHCH2)* + PhEt*", "covered_by": "H*, 16 in the cell, or 10.1 a nm²", "abbreviations": {"PhEt": "ethylbenzene, C8H10"}, "face": "Ru(0001)", "about": "Part of a network of reactions for the thermal atomic layer deposition of Ru on itself. The slab was cut from the crystal at rev-vdW-DF2's lattice (a = 2.711, c = 4.276 Å), and is 6.4 Å thick, with its lowest 50% of atoms held. In rev-vdW-DF2's tests of this slab with Cl, CO and an adatom, a finer k-mesh than the energies' moved an energy of adsorption by up to 0.01 eV (0.5%), a wider cell (where the site was the same) by 0.01 eV (0.6%), and more held layers by 0.07 eV (3.3%), where the percentages are of those energies' mean size.", "method": "Plane-wave PAW DFT in our DFT code. rev-vdW-DF2 made the structures and vibrations, from starts that learned potentials proposed, and r²SCAN+rVV10, optB88-vdW and RPBE are single points on those structures. optB88-vdW is close kin to rev-vdW-DF2, so their agreement shows little. RPBE has no dispersion, so it binds large fragments too weakly, to the slab and to each other. A star marks what is adsorbed. Energies are electronic, with no zero-point energy unless they say so. PET-MAD ran with D3 dispersion. The slab is Ru100, with its lowest 50 atoms held, in a cell of 1.59 nm² by 25 Å, with a dipole correction. Its k-mesh is 2×2 shifted for structures and 3×3 shifted for energies, which are extrapolated from a Gaussian smearing of 0.2 eV. Each energy had a search for lower electronic states. rev-vdW-DF2's also tested for a magnet, and the other methods have spin only where it found one. In a bond or a structure the slab's atoms are marked (s) and the layer's (l), and z is from the slab's highest atom under the layer alone. Atoms count as bonded within 1.22 times the sum of their covalent radii plus 0.1 Å, and hollows of different stacking aren't told apart. Wavenumbers are with the slab held still, so by the reduced mass the stretch of a bond to one of its atoms is too low, by up to about half where that atom is much the lighter. The layer is held still too, so the stretch of a heavy atom's bond to one of its light atoms can be several times too low. The layer's copies are spectators, and whatever the equation names is added to them. Every structure has that same count, which stay whole on the slab but are arranged anew, and its energy is taken against the layer alone, as its own search arranged it, which needn't be the lowest way. What is added can squeeze the spectators into the rest of a small cell, which can cost more than on a wide face at this coverage. Only a metal atom that is added, bare or in a complex, may bond to spectators, and not if one of its ligands is their like. Any other bond to one counts as another species, and so as another step. Whether such a layer would form, or last at a process's temperature, isn't tested here. Each reactant and product is at its lowest found, in a cell of its own with the whole layer. But Ru(CH2CHCHCH2)(PhEt)* was sought by landing the free molecule, so a lower form may lie behind a barrier. A path may pass through such a form, and the values still count from the given one.", "the_layer_alone_in_rev-vdW-DF2": {"copies_by_their_bonds": {"H to 3 Ru": 16}}, "search": "The learned potential PET-MAD began 32 scans, tried tops in 64 further arrangements of the spectators, and refined the lowest. A further search put DFT's top on the clean face among the spectators. Another search began from a low pose of Ru(CH2CHCHCH2)(PhEt)* that DFT had relaxed. DFT tried only the lowest few paths, and a lower one may exist. Moves between sites, of the spectators too, are taken to be faster than the step.", "known_errors": ["Against 15 barriers of small molecules on Ru, Rh, Ir and NiAl, derived from measurements (three are those of functionals that match molecular beams, one of them RPBE), the mean absolute error was 0.41 eV (46% of the mean size) in rev-vdW-DF2, 0.50 (55%) in r²SCAN+rVV10, 0.35 (39%) in optB88-vdW and 0.16 (18%) in RPBE. On average rev-vdW-DF2 put the 7 from the gas 0.56 eV (77%) too low, the 5 splittings on the surface 0.29 eV (31%) too low and the 3 recombinations 0.28 eV (22%) too high. In rev-vdW-DF2, 29 differences between them of over 0.2 eV (0.87 on average) were 58% off, and 86% had the right sign. So rev-vdW-DF2 missed our pass mark (0.2 eV and 25%, with differences under 50% off and 85% right in sign). RPBE met it. Trends between faces are barely tested. No measured case had a halogen, a precursor or a large ligand, or was on Mo or a silicide.", "In all 26 whole reactions that were checked against tabulated enthalpies (of metal halides, carbonyls and RuO₄), all four methods put the way from the gaseous precursor to the film too far uphill, by a mean 1.6 to 1.9 eV a molecule (47% to 57% of the mean size). Their spread doesn't show this error, and how it's shared among the steps is unknown.", "That check is of clean faces. Among spectators only two values were checked, water's binding among O on Ru and CO's barrier to burning among O on Rh (with 0.44 of a layer, against the measured 0.5), and the mean absolute error was 0.18 eV (20% of the mean size) in rev-vdW-DF2, 0.33 (37%) in r²SCAN+rVV10, 0.18 (21%) in optB88-vdW and 0.27 (30%) in RPBE. These are too few for a pass.", "A lower arrangement may exist. A fragment that is no step's reactant has seldom had such a start.", "Of 161 random states and tops on covered faces, a search twice as long from another seed found one lower by over 0.1 eV for 29 (18%), by 1.12 eV at most, and only a higher one for 25. It found one for 1 of the 2 that had none.", "In 14 random cases with no spin in the narrower cells, VASP's r²SCAN+rVV10 gave the saddles' heights over their two ends within 0.008 eV of this program's on average (1.0% of their mean size), and 0.04 eV at worst."], "outcome": "The top is a saddle that was converged on DFT's forces, with a negative curvature along its mode. DFT relaxations from its two sides gave the structures before and after it. Those could stop at 0.05 eV/Å, so either may be a shelf and no true minimum.", "top_above_the_reactants_eV": {"covered": {"rev-vdW-DF2": 0.18, "r²SCAN+rVV10": 0.2, "optB88-vdW": 0.14, "RPBE": 0.07, "range": "0.13 eV, 88% of their mean size (0.06 eV without RPBE)"}}, "top_above_the_free_molecule_eV": {"covered": {"rev-vdW-DF2": -2.66, "r²SCAN+rVV10": -3.08, "optB88-vdW": -2.61, "RPBE": 0.09, "range": "3.17 eV, 150% of their mean size (0.47 eV without RPBE)", "signs": "differ, but only by RPBE's"}, "clean": {"rev-vdW-DF2": -3.27, "r²SCAN+rVV10": -3.81, "optB88-vdW": -3.15, "RPBE": -0.32}}, "entrance": "PET-MAD pressed the molecule through the layer onto the slab and lifted it off in several ways, and DFT relaxed only the highest point of the lowest one or two, with the height of its centre held and springs that keep its bonds from stretching far, which can raise it. A point whose layer then moved by over 0.8 Å is passed over, so the easiest way in may be lower. It lay 2.6 Å from the slab, and at -0.75 eV against the free molecule in rev-vdW-DF2. So no clear barrier over the gas was seen, but the potential may hide one further in.", "rates": {"about": "By transition-state theory, at kT/h over the highest in free energy of the top and the two sides, with no tunnelling, diffusion or count of equivalent paths. Where two fragments meet, a constant is per site, and is to be multiplied by both coverages. The adsorbate's atoms vibrate harmonically on a rigid slab, with imaginary modes and those under 50 cm⁻¹ raised to that, which understates the entropy of what is loosely bound. They leave out the layer's own vibrations and the entropy of its arrangements. The products apart have no energy here, so no rise to them is counted.", "°C": [200, 300, 400], "forward": {"rev-vdW-DF2_zero_point_change_to_the_top_eV": -0.03, "rev-vdW-DF2_prefactor_over_the_top_at_300_°C_per_s": "2.1e+13", "log10_rate_constant_per_s": {"rev-vdW-DF2": [11.7, 12.0, 12.3], "r²SCAN+rVV10": [11.4, 11.8, 12.1], "optB88-vdW": [12.1, 12.3, 12.5], "RPBE": [12.8, 13.0, 13.1], "range": [1.4, 1.2, 1.0], "range_without_RPBE": [0.7, 0.5, 0.4]}}, "from_the_gas": {"about": "Of an ideal gas that is trapped at every collision, and then either leaves or takes this step, on 15 sites a nm². It assumes a free way to where the path begins, which may be a ready hole in the layer, so the real chance may be orders of magnitude lower.", "collisions_per_site_and_s_at_10_Pa": [5000.0, 4500.0, 4200.0], "log10_chance_per_collision_if_the_way_in_is_free": {"rev-vdW-DF2": [0.0, 0.0, 0.0], "r²SCAN+rVV10": [0.0, 0.0, 0.0], "optB88-vdW": [0.0, 0.0, 0.0], "RPBE": [-5.8, -5.6, -5.5], "range": [5.8, 5.6, 5.5], "range_without_RPBE": [0.0, 0.0, 0.0]}}}, "in_rev-vdW-DF2": {"apart": {"Ru(CH2CHCHCH2)(PhEt)*": "Ru to 3 Ru; C to 1 Ru (×6)"}, "along_the_path": {"before": {"eV_against_the_top_on_the_structures_mesh": -0.12, "parting_Ru1–C26_Å": 2.51, "bonded": "Ru to 3 Ru; C to 1 Ru (×6)"}, "top": {"eV_against_the_top_on_the_structures_mesh": 0.0, "parting_Ru1–C26_Å": 2.94, "bonded": "Ru to 3 Ru; C to 1 Ru (×5); C to 2 Ru"}, "after": {"eV_against_the_top_on_the_structures_mesh": -0.19, "parting_Ru1–C26_Å": 3.35, "bonded": "Ru to 3 Ru; C to 1 Ru (×6)"}}, "at_the_top": {"bonds_to_the_slab_Å": {"Ru1–Ru(s)": [2.57, 2.61, 2.64], "C19–Ru(s)": [2.39], "C20–Ru(s)": [2.23], "C22–Ru(s)": [2.47], "C24–Ru(s)": [2.15], "C26–Ru(s)": [2.45, 2.53], "C28–Ru(s)": [2.19]}, "own_bonds_Å": {"Ru1–C2": 2.19, "Ru1–C5": 2.19, "C2–C5": 1.42, "Ru1–C7": 2.18, "C5–C7": 1.42, "Ru1–C9": 2.18, "C7–C9": 1.42, "C12–C16": 1.54, "C16–C19": 1.51, "C19–C20": 1.46, "C20–C22": 1.43, "C22–C24": 1.44, "C24–C26": 1.45, "Ru1–H27": 1.98, "C19–C28": 1.42, "C26–C28": 1.45}, "bader_charge_e": -0.22, "bader_charges_e": {"Ru1": 0.33, "C2": -0.12, "C5": -0.1, "C7": -0.1, "C9": -0.12, "C12": 0.03, "C16": 0.05, "C19": -0.08, "C20": -0.1, "C22": -0.1, "C24": -0.11, "C26": -0.16, "C28": -0.11}, "work_function_eV": {"the_layer_alone": 5.28, "with_it": 4.15}, "wavenumbers_cm-1": "64i 38 52 65 72 79 93 106 122 131 142 185 204 256 263 271 340 344 359 418 421 453 456 478 513 541 604 634 698 719 733 748 774 801 826 844 850 870 890 901 917 924 926 933 941 984 1021 1037 1045 1048 1050 1117 1143 1165 1207 1219 1255 1282 1308 1344 1352 1366 1367 1396 1412 1431 1439 1442 1449 1458 1461 2389 2910 2941 2945 3006 3016 3025 3027 3029 3047 3047 3055 3063 3069 3110 3114", "to_the_nearest_spectators_Å": ["H3–H(l) 2.25", "H18–H(l) 2.33", "C20–H(l) 2.48"], "structure_Å": "Ru1 0.00 0.00 2.10; C2 -1.39 -1.21 3.29; H3 -2.47 -1.08 3.16; H4 -1.04 -2.24 3.17; C5 -0.72 -0.29 4.15; H6 -1.27 0.51 4.63; C7 0.70 -0.24 4.15; H8 1.19 0.61 4.64; C9 1.45 -1.10 3.30; H10 1.19 -2.15 3.19; H11 2.52 -0.89 3.18; C12 2.64 5.15 4.46; H13 1.86 5.85 4.77; H14 2.34 4.14 4.80; H15 3.57 5.42 4.96; C16 2.83 5.17 2.93; H17 3.63 4.47 2.65; H18 3.16 6.17 2.62; C19 1.54 4.77 2.24; C20 0.45 5.74 2.22; H21 0.65 6.71 2.69; C22 -0.90 5.29 2.15; H23 -1.69 5.98 2.48; C24 -1.22 3.89 2.10; H25 -2.18 3.55 2.50; C26 -0.13 2.93 1.98; H27 -0.36 1.92 2.44; C28 1.24 3.39 2.13; H29 1.97 2.66 2.48; Ru(s) -1.29 -0.81 -0.03; Ru(s) 1.38 -0.79 -0.01; Ru(s) 0.04 1.50 0.01; Ru(s) 1.48 3.89 0.01; Ru(s) 0.07 6.19 0.07; Ru(s) -1.32 3.85 -0.05; H(l) -2.67 -1.61 0.98; H(l) 2.76 7.81 1.01; H(l) 0.03 7.84 0.97"}}, "doubts": ["Some of these results are doubtful; see the notes after them."], "notes_on_the_results": {"doubts": ["Ru(CH2CHCHCH2)(PhEt)* has a ring that lies on the surface, and holds its Ru by only one carbon, so it's well on the way to splitting.", "Ru(CH2CHCHCH2)(PhEt)* on the clean face is 0.16 eV higher in rev-vdW-DF2 in the lowest pose found with no bond past the usual limit."]}, "run_times": ["a search for a fragment's layers with the learned potential PET-MAD (138 atoms): 2,236 s on 16 vCPUs (AMD EPYC).", "anneals by molecular dynamics, and relaxations with a learned potential, and not DFT (116 atoms): 110 s on one shared H100.", "relaxations with a learned potential, and not DFT (116 atoms): 1 s on one shared H100.", "rev-vdW-DF2 relaxation of a slab in our DFT code, 5 runs (116 atoms): 65 to 98 s each on 16 vCPUs (AMD EPYC).", "rev-vdW-DF2 single point on a slab in our DFT code, with a search for lower electronic states, 4 runs (116 to 145 atoms): 39 to 1,134 s each on 16 vCPUs (AMD EPYC).", "a search for a fragment's poses with the learned potential PET-MAD (129 atoms): 1,349 s on 16 vCPUs (AMD EPYC).", "a search for a step's saddles with the learned potential PET-MAD, 4 runs (129 to 145 atoms): 1,590 to 3,573 s each on 16 vCPUs (AMD EPYC, Intel Xeon).", "a search for a fragment's poses among spectators with the learned potential PET-MAD (145 atoms): 1,815 s on 16 vCPUs (Intel Xeon).", "rev-vdW-DF2 search for a saddle and its ends in our DFT code, with the learned potential PET-MAD choosing the steps, 2 runs (145 atoms): 2,618 to 3,531 s each on 16 vCPUs (AMD EPYC, Intel Xeon).", "r²SCAN+rVV10 single point on a slab in our DFT code, with a search for lower electronic states, 2 runs (116 to 145 atoms): 365 to 453 s each on 16 vCPUs (AMD EPYC).", "optB88-vdW single point on a slab in our DFT code, with a search for lower electronic states, 2 runs (116 to 145 atoms): 90 to 170 s each on 16 vCPUs (AMD EPYC, Intel Xeon).", "RPBE single point on a slab in our DFT code, with a search for lower electronic states, 2 runs (116 to 145 atoms): 61 to 330 s each on 16 vCPUs (AMD EPYC, Intel Xeon).", "rev-vdW-DF2 force constants of an adsorbate by finite differences in our DFT code, 5 runs (145 atoms): 1,054 to 2,150 s each on 16 vCPUs (AMD EPYC, Intel Xeon)."]}